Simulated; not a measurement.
{"formula": "YbFeO4", "space_group": "I4_1/amd", "property": "band gap", "method": {"name": "HSE06, without phonons or spin–orbit coupling", "program": "dft", "known_error": "In our tests on 44 magnetic insulators of 3d metals, HSE06 missed the measured gap, mostly an edge of absorption, by 0.7 eV on average, and was usually too wide."}, "notes": ["The least direct gap is taken within one spin.", "HSE06's band edges were sought on its k-mesh, at points where the ground state's bands lie at or near their edges, and where its own levels pointed to a narrower gap. So a place that symmetry doesn't fix is usually taken from those bands, and is only rough.", "HSE06 can hold up moments and open a false gap in a compound that is really a metal, as many with one d electron or a mixed valence are.", "HSE06 with spin–orbit coupling isn't set up here for magnets.", "Spin–orbit coupling, which is left out, splits a partly filled f shell, and may change this gap markedly.", "Coordinates of k are in the reciprocal axes of the conventional cell.", "The remaining notes are on the crystal's structure and ground state.", "r²SCAN binds trivalent Yb too weakly, by about 0.6 eV for each Yb atom beyond its usual error, and divalent YbCl₂ by 0.4, in our tests against measurement. It also puts Yb's filled 4f levels too high, which narrows the gap of a compound of divalent Yb or closes it.", "r²SCAN+U can choose the wrong magnetic order, or give one to a crystal that really has none."], "caution": "The crystal's structure or ground state is in some doubt; see the notes after the results.", "structure": {"origin_choice": 2, "cell": {"a": 6.968, "c": 6.291}, "sites": [["Yb", "4a", 0, 0.75, 0.125], ["Fe", "4b", 0, 0.25, 0.375], ["O", "16h", 0, 0.0717, 0.1878]], "relaxed_in": "r²SCAN+U (U = 2.5 eV on Fe)", "starting_structure": "a guess, made by putting other elements into a known structure and scaling its cell"}, "values": {"band_gap_eV": 1.47, "gap_type": "indirect", "valence_top_at": "Γ", "conduction_bottom_at": "near k = (0.8, 0, 0)", "least_direct_gap_eV": 1.87, "least_direct_gap_at": "near k = (0.27, 0.27, 0)", "band_gap_with_spin_orbit_eV": null, "sizes_of_the_largest_moments_within_atomic_spheres_μB": {"Fe": 2.33, "Yb": 0.99}}, "ground_state": {"method": "r²SCAN+U", "program": "dft", "energy_above_hull_meV_per_atom": 227, "band_gap_eV": 0.0, "band_gap_with_spin_orbit_eV": 0.0, "magnetic_order": "ferrimagnetic"}, "notes_on_the_results": {"notes": ["Both edges belong to the majority spin.", "The structure was relaxed as a metal's, since r²SCAN+U leaves it no gap.", "The remaining notes are on the crystal's structure and ground state.", "The crystal comes out as a metal with its U, which suits insulators: a U favours moments, and an order of charges or orbitals that would open a gap can be missed.", "Spin–orbit coupling takes the ground state's density of states at the Fermi level from 0.07 to 1.00 per eV per atom. So large a change may come from a sharp peak, and is then unreliable."]}, "run_times": {"this_property": ["HSE06 single point with band energies, 3 runs (12 atoms, 5×5×5 k-mesh, spin-polarised): from 4.8 min (bands at 7 k-points) to 17 min (bands at 8 k-points) on 16 vCPUs, summing to 29 min."]}}